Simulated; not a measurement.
{"formula": "CaIn2SnO6", "space_group": "R3", "property": "Mössbauer parameters", "of": {"nucleus": "119Sn"}, "method": {"name": "r²SCAN", "program": "dft", "known_error": "In our tests its isomer shifts missed 27 measured ones by 0.12 mm/s on average, and its splittings were typically a quarter off, and too large for tin(II)."}, "notes": ["The parameters are for atoms at rest. Velocities are for the γ ray of 23.87 keV. The splitting has the sign of eQVzz, for the excited level's tabulated quadrupole moment Q of −132 mb (Stone, IAEA, INDC(NDS)-0833, 2021).", "The isomer shift is against CaSnO₃ or SnO₂, from the density at the nucleus by a straight line that is fitted to the measured shifts of 27 sites. How well it ranks similar crystals hasn't been tested.", "Spin–orbit coupling is left out, which can move the gradients at and beside In and Sn. In our tests it moved some heavy elements' by next to nothing, and Bi's in Bi₂Se₃ by over half.", "The remaining notes are on the crystal's structure and ground state.", "The gap of an oxide of Zn, Cd, In or tetravalent Sn in r²SCAN is often half the real one."], "structure": {"cell": {"a": 5.53, "c": 14.744}, "sites": [["Ca", "3a", 0, 0, 0], ["In", "3a", 0, 0, 0.2156], ["In", "3a", 0, 0, 0.7206], ["Sn", "3a", 0, 0, 0.5128], ["O", "9b", 0.0118, 0.3579, 0.7827], ["O", "9b", 0.0635, 0.6897, 0.2755]], "relaxed_in": "r²SCAN", "starting_structure": "a calculated one from the Alexandria database"}, "values": {"sites": {"Sn": {"isomer_shift_mm_per_s": 0.2, "quadrupole_splitting_mm_per_s": -0.15, "Vzz_1e21_V_per_m2": 1.8, "asymmetry": 0, "Vzz_axis": "along c"}}}, "ground_state": {"method": "r²SCAN", "program": "dft", "energy_above_hull_meV_per_atom": 35, "magnetic_order": "none"}, "notes_on_the_results": {"notes": ["By Löwdin's projections, Sn's valence shell holds 0.82 s and 1.45 p electrons, of which the p orbital along the axis of Vzz holds 0.48 electrons, and the two across it 0.49 each on average. These counts move charge from anions to cations, so they compare only between sites with like neighbours, and to about 0.03 electron. In our tests an imbalance of under 0.2 electron followed the gradient poorly. In a few test crystals an s electron was worth about +3.6 mm/s of shift, and a p electron −0.4."]}, "run_times": {"this_property": ["r²SCAN single point with electric field gradients (10 atoms, 7×7×7 k-mesh): 15 s on 4 vCPUs (AMD EPYC).", "r²SCAN single point (10 atoms, 7×7×7 k-mesh): 20 s on 4 vCPUs (AMD EPYC).", "Together these used 2.3 vCPU-minutes."]}}